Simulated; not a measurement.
{"conductor": "NiSi (MnP type)", "space_group": "Pnma", "boundary": "(122) twin boundary", "disorientation_deg": 69, "series": ["The resistance of grain boundaries in NiSi (MnP type): twins by 180° about the boundary's normal", "The resistance of the (122) twin boundary in MnP type conductors"], "method": "Landauer transmission at zero bias between two semi-infinite perfect crystals, from plane-wave PAW DFT in our DFT code, in r²SCAN, PBEsol and LAK (the meta-GGA of Lebeda, Aschebrock and Kümmel), all on one structure. The junction's potential comes from a slab of 280 atoms, with about 15 Å or more of each crystal, k-points that span 57 Å or more, Fermi–Dirac occupations at 300 K and no search for lower electronic states. Each crystal's potential comes from a bulk run of its own. The plane waves fade out smoothly around 480 eV in r²SCAN, 360 eV in PBEsol and 570 eV in LAK. The conductance per area, G, is averaged over the electrons' energies at 300 K, with the atoms at rest, and is summed over 353 inequivalent k-points in r²SCAN, which the program refined. With G₁ and G₂ the perfect crystals' ballistic conductances, the specific resistance is 1/G − (1/G₁ + 1/G₂)/2, a formula that takes the arriving electrons' directions to be randomised. 1 fΩ m² is 10⁻¹⁵ Ω m². In r²SCAN, PBEsol and LAK we left out the program's second self-consistent run, at 300 K and on refined k-points.", "structure_found_by": "The clean boundary is flat, ordered and at 0 K. 5,640 trials on interatomic potentials, ranked by the learned potential PET-MAD, proposed its forms, at the crystal's own composition. r²SCAN relaxed the best in a periodic bicrystal, whose boundaries are about 13 Å apart, and this is the lowest that ended soundly, or the simplest that ties with it. It was then set between two perfect crystals at r²SCAN's lattice, which were held at the offset of that bicrystal's grains, and r²SCAN relaxed the 19 Å between them again, in a slab with about 7 Å or more of each.", "tests": "On 15 ordered grain boundaries in 11 conductors, 25 Å of each crystal in the slab changed the resistance by at most 0.5%. Relaxing a region about 10 Å thicker around each of those boundaries changed its resistance by at most 2%. As a second code, SIESTA with TBtrans repeated 200 of our smaller ordered boundaries in PBEsol, on the same structures and by the same formula. Of those, 95 had a guest, and 183 were drawn at random. It gave no result on 2 more. Our DFT code's whole resistance differed from SIESTA's by a median 1.3%, and by at most 20%.", "lab_check": "We found no usable measurement of the resistance of a boundary or fault in such a compound. On elemental metals' clean boundaries this method missed its lab check, as in earlier studies, since real polycrystals resisted up to several times as much.", "results": {"r²SCAN": {"specific_resistance_fOhm_m2": 1.53, "conductance_per_fOhm_m2": 0.3086, "perfect_crystal's_ballistic_conductance_per_fOhm_m2": 0.586, "percent_of_channels_reflected": 47.4, "program's_estimate_of_the_k_sum's_error_in_the_conductance_percent": 0.7}, "PBEsol": {"specific_resistance_fOhm_m2": 1.49, "conductance_per_fOhm_m2": 0.3151, "perfect_crystal's_ballistic_conductance_per_fOhm_m2": 0.595, "percent_of_channels_reflected": 47.0, "program's_estimate_of_the_k_sum's_error_in_the_conductance_percent": 0.6}, "LAK": {"specific_resistance_fOhm_m2": 1.57, "conductance_per_fOhm_m2": 0.3044, "perfect_crystal's_ballistic_conductance_per_fOhm_m2": 0.582, "percent_of_channels_reflected": 47.7, "program's_estimate_of_the_k_sum's_error_in_the_conductance_percent": 0.7}}, "range_across_methods_as_percent_of_their_mean": 4.9, "resistivity_that_one_such_boundary_across_a_line_every_10_nm_would_add_uOhm_cm": {"r²SCAN": 15.3, "PBEsol": 14.9, "LAK": 15.7}, "copper_calculated_likewise": {"boundary": "Σ5 (210)[001] symmetric tilt boundary", "specific_resistance_fOhm_m2": {"r²SCAN": 0.142, "PBEsol": 0.14, "LAK": 0.146}, "this_boundary's_over_that": {"r²SCAN": 11, "PBEsol": 11, "LAK": 11}}, "the_boundary": {"about": "In r²SCAN, for the clean boundary in the periodic bicrystal. A bond joins unlike atoms within 2.94 Å. An atom is disturbed if its neighbours lie, as a root mean square, over a tenth of the shortest bond from their places in either grain.", "lattice_constants_A": [5.111, 3.345, 5.569], "energy_J_m2": 1.007, "excess_volume_A3_per_A2": 0.11, "repeat's_area_A2": 69.0, "the_boundary's_plane_is": "no mirror or glide plane", "disturbed_atoms_per_nm2": 40.6, "net_bonds_missing_per_nm2": 4.3, "shortest_distances_A": {"bicrystal": {"Ni–Ni": 2.38, "Ni–Si": 2.2, "Si–Si": 2.53}, "bulk": {"Ni–Ni": 2.64, "Ni–Si": 2.26, "Si–Si": 2.65}}}, "its_electrons": {"method": "r²SCAN", "percent_reflected_at_0.15_eV_below_the_Fermi_level_at_it_and_0.15_eV_above": [49, 47, 48], "least_and_most_Bader_charge_e": {"between_the_crystals": {"Ni": [-0.64, -0.34], "Si": [0.36, 0.58]}, "in_the_lower_crystal": {"Ni": -0.53, "Si": 0.53}}}, "structure": {"repeat_in_the_plane_A": [[6.4961, 0.0, 0.0], [1.7221, 10.6166, 0.0]], "lower_crystal": {"fills_the_heights_below_A": 3.281, "vectors_A": [[6.4961, 0.0, 0.0], [1.7221, 10.6166, 0.0], [0.0, -4.9211, 1.3804]], "atoms_A": [["Ni", 0.395, 13.0, 5.522], ["Ni", 3.643, 10.616, 6.191], ["Ni", 3.059, 8.25, 7.218], ["Ni", -0.189, 10.635, 6.549], ["Si", 3.285, 11.689, 4.086], ["Si", 1.759, 11.763, 7.043], ["Si", 0.168, 9.561, 8.654], ["Si", 1.694, 9.487, 5.696]]}, "atoms_between_A": [["Ni", 1.919, 9.843, 3.443], ["Ni", 4.583, 9.858, 3.786], ["Si", 1.564, 1.077, 4.075], ["Ni", 5.163, 7.306, 4.149], ["Si", 4.807, 0.375, 4.276], ["Si", 6.451, 3.793, 4.317], ["Ni", 1.323, 7.47, 4.46], ["Si", 3.205, 3.093, 4.513], ["Ni", 1.904, 4.925, 4.816], ["Ni", 4.567, 4.937, 5.162], ["Si", 3.275, 6.768, 5.467], ["Ni", 5.147, 2.387, 5.537], ["Si", 6.514, 6.068, 5.689], ["Si", 1.675, 9.478, 5.706], ["Ni", 1.321, 2.556, 5.826], ["Si", 4.927, 8.78, 5.9], ["Ni", 1.904, -0.007, 6.163], ["Ni", 4.553, 0.022, 6.533], ["Si", 3.246, 1.833, 6.87], ["Ni", 6.863, 8.09, 6.921], ["Si", 6.521, 1.137, 7.025], ["Si", 1.675, 4.57, 7.078], ["Ni", 3.066, 8.252, 7.22], ["Si", 4.923, 3.883, 7.262], ["Ni", 3.628, 5.683, 7.576], ["Ni", 6.301, 5.706, 7.976], ["Ni", 6.865, 3.167, 8.254], ["Si", 4.979, 7.509, 8.294], ["Si", 1.763, 6.833, 8.378], ["Si", 3.398, 10.289, 8.438], ["Ni", 3.004, 3.33, 8.593], ["Si", 6.596, 9.599, 8.646], ["Ni", 3.587, 0.811, 9.013], ["Ni", 6.314, 0.797, 9.27], ["Si", 4.994, 2.658, 9.506], ["Ni", 2.078, 8.852, 9.591], ["Si", 3.361, 5.306, 9.886], ["Si", 1.672, 1.997, 9.907], ["Ni", 4.671, 9.03, 9.998], ["Si", 6.637, 4.591, 10.137], ["Ni", 5.296, 6.483, 10.457], ["Ni", 1.468, 6.49, 10.575], ["Si", 6.698, 8.389, 10.869], ["Ni", 2.017, 3.902, 11.271], ["Si", 3.141, 0.426, 11.273], ["Si", 3.354, 7.673, 11.295], ["Ni", 4.728, 4.024, 11.334], ["Si", 1.831, 10.353, 11.36], ["Ni", 5.149, 1.474, 11.394], ["Ni", 6.411, 9.834, 12.621], ["Ni", 3.657, 9.621, 12.621], ["Si", 6.552, 3.302, 12.623], ["Si", 4.728, 5.934, 12.63], ["Ni", 6.666, 7.06, 12.63], ["Si", 2.098, 5.817, 12.633], ["Si", 3.524, 2.572, 12.658], ["Ni", 1.462, 1.518, 13.034], ["Ni", 5.333, 1.519, 13.764], ["Si", 1.836, 10.285, 13.902], ["Ni", 4.742, 4.038, 13.927], ["Si", 3.345, 7.681, 13.977], ["Ni", 2.04, 3.918, 14.008], ["Si", 3.307, 0.379, 14.052], ["Si", 6.678, 8.382, 14.388], ["Ni", 1.467, 6.486, 14.689], ["Ni", 5.289, 6.483, 14.811], ["Si", 6.634, 4.601, 15.139], ["Ni", 4.668, 9.014, 15.299], ["Si", 1.678, 1.953, 15.363], ["Si", 3.363, 5.295, 15.39], ["Ni", 2.061, 8.839, 15.682], ["Si", 4.975, 2.617, 15.714], ["Ni", 6.285, 0.775, 16.01], ["Ni", 3.571, 0.779, 16.312], ["Si", 6.588, 9.569, 16.641], ["Ni", 3.003, 3.304, 16.661], ["Si", 3.368, 10.273, 16.833], ["Si", 1.756, 6.81, 16.891], ["Si", 4.969, 7.488, 16.992], ["Ni", 6.861, 3.148, 16.981], ["Ni", 6.289, 5.687, 17.298], ["Ni", 3.619, 5.66, 17.698], ["Si", 4.919, 3.853, 17.99], ["Ni", 3.05, 8.234, 18.057], ["Si", 1.666, 4.541, 18.183], ["Si", 6.506, 1.131, 18.25], ["Ni", 6.857, 8.065, 18.359], ["Si", 3.244, 1.837, 18.423], ["Ni", 4.54, 0.009, 18.736], ["Ni", 3.618, 10.597, 19.099], ["Si", 4.916, 8.762, 19.373], ["Ni", 1.309, 2.542, 19.445], ["Si", 1.665, 9.465, 19.567], ["Si", 6.508, 6.049, 19.583], ["Ni", 5.139, 2.374, 19.742], ["Si", 3.268, 6.748, 19.805], ["Ni", 4.564, 4.919, 20.104], ["Ni", 1.898, 4.908, 20.448], ["Si", 3.197, 3.079, 20.761], ["Ni", 1.316, 7.452, 20.81], ["Si", 6.444, 3.78, 20.955], ["Si", 4.797, 0.359, 20.993], ["Ni", 5.154, 7.287, 21.124], ["Si", 1.553, 1.059, 21.193], ["Ni", 4.573, 9.842, 21.482], ["Ni", 1.908, 9.826, 21.829]], "upper_crystal": {"fills_the_heights_above_A": 21.989, "vectors_A": [[-6.4961, 0.0, 0.0], [-1.7221, -10.6166, 0.0], [0.0, 4.9211, 1.3804]], "atoms_A": [["Ni", 7.824, -2.384, 18.052], ["Ni", 4.576, 0.001, 18.721], ["Ni", 5.159, 2.367, 19.749], ["Ni", 8.407, -0.018, 19.08], ["Si", 4.933, -1.073, 16.617], ["Si", 6.459, -1.146, 19.574], ["Si", 8.05, 1.056, 21.184], ["Si", 6.524, 1.13, 18.227]]}}, "run_times": ["r²SCAN relaxation between two leads, in our DFT code (186 atoms): 173 s on 32 vCPUs (AMD EPYC).", "r²SCAN transmission in our DFT code, in which at least one calculation stopped for want of memory: 549 s on 32 vCPUs (AMD EPYC).", "r²SCAN transmission in our DFT code (280 atoms): 293 s on one H100.", "PBEsol transmission in our DFT code (280 atoms): 4,969 s on 32 vCPUs (Intel Xeon).", "LAK transmission in our DFT code, in which at least one calculation stopped for want of memory: 194 s on 32 vCPUs (AMD EPYC).", "LAK transmission in our DFT code (280 atoms): 367 s on one H100."]}